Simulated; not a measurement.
{"formula": "LaYBi", "space_group": "I4/mmm", "property": "magnetic ground state among collinear orders", "method": {"name": "r²SCAN+rVV10", "program": "dft", "known_error": "On metals with no moment on V to Ni or in an f shell in our tests, it told rightly whether a magnet has a net moment or is an antiferromagnet in 4 of 7, gave moments to 7 of 18 that have no magnetic order, and made weak magnets' moments several times too large. Its competing phases and elements may have used any of our builds. Put on one zero, their energies agreed within 0.13 meV per atom in nine of ten, but about one magnetic run in fifty ended in another state."}, "notes": ["The moments are spins alone, and a site's is that within a sphere whose radius is about 0.4 of its atom's shortest bond.", "The values with spin–orbit coupling rest on a further run, with no atom moved and the spins started along c. All the others leave it out.", "The polarisation is averaged over about 0.1 eV."], "caution": "Some of these results are doubtful; see the notes after them.", "structure": {"cell": {"a": 4.51, "c": 17.997}, "sites": [["La", "4c", 0, 0.5, 0], ["Y", "4e", 0, 0, 0.1796], ["Bi", "4e", 0, 0, 0.3544]], "relaxed_in": "r²SCAN+rVV10", "starting_structure": "a calculated one from the Alexandria database"}, "values": {"magnetic_order": "ferromagnetic", "kind_of_order_is_decided_in_this_method": true, "net_moment_μB_per_formula_unit": 0.54, "magnetisation_T": 0.069, "site_moments_μB": {"La": 0.15, "Y": 0.12}, "spin_polarisation_at_fermi_level_percent": 1, "with_spin_orbit": {"net_spin_moment_μB_per_formula_unit": 0.49}, "without_it_on_the_same_k_points": {"net_spin_moment_μB_per_formula_unit": 0.48}, "list_of_orders": [{"order": "parallel spins", "energy_meV_per_magnetic_atom": -3.5}, {"order": "no moments", "energy_meV_per_magnetic_atom": 0}]}, "ground_state": {"method": "r²SCAN+rVV10", "program": "dft", "energy_above_hull_meV_per_atom": 34}, "notes_on_the_results": {"notes": ["By their coarse meshes of k-points, the list's energies can be several meV off.", "Another structure of this formula, one from Alexandria in space group P4/nmm, lies 31 meV per atom below the crystal.", "DFT often gives a metal weak moments that the real one lacks, so this one's may not be real.", "This is the lowest state found from six collinear starts. The list's distances and energies, per La or Y atom, are from rougher runs with fewer k-points, on the structure relaxed from parallel spins. With the full k-points, and relaxed only where that promised a gain, the best other state lies 4.2 meV per La or Y atom higher."]}}